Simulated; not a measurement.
{"material": "amorphous SiO₂/largely crystalline HfO₂ with an oxide layer of 75% Pm and 25% Lu", "family": "dipole layers between amorphous silica and largely crystalline hafnia", "design": {"dopant": "Pm", "codopant": "Lu", "share": 25}, "added_cations_1e14_per_cm2": {"Lu": 1.81, "Pm": 5.44}, "method": "Learned potentials made this structure. NEP89 quenched the two films, and PET-MAD relaxed them, and then, with every mass set to 25 u, melted the middle of the stack at 5000 K, held it at 3200 K for 4.5 ps, cooled it to 1400 K in 9 ps and then to 100 K, and relaxed it. r²SCAN in our DFT code at 500 eV (PAW, Γ point, dipole correction) then relaxed it for up to 12 steps, towards 0.12 eV/Å. Atoms tagged 0 stayed where the potentials put them, and those tagged 2 moved as one body. The undoped stacks' and crystalline oxides' values were calculated beforehand in our DFT code, with the same PAW files. A threshold shift is the vacuum step of a blank, which is the same stack with a layer of HfO₂, less this stack's. The learned potential is poor for open 4f shells, so it melted La in place of Pm, and only the DFT relaxation tells the two apart. There Pm is trivalent, with its 4f electrons held in the core, so their levels are left out of the gap.", "check_against_measurements": "This method missed its check: for six elements, differences between mean shifts were 0.32 V off, where 0.25 was allowed and predicting no change gives 0.44. That supports a large change's direction, and not its size. The other quantities are unchecked. No measured shift was compared for Lu. No measured shift was compared for Pm.", "limits": "There is no silicon channel, gate metal or fixed charge, and the layer was put at the interface by hand. The potentials have no explicit long-range electrostatics. PET-MAD's energies favour large dipoles more than r²SCAN's do, so it probably exaggerates differences between layers. The slab's free faces can set its gap. The melt's height is fixed by an assumed volume for each oxide, which the added thickness mostly repeats.", "note": "This is one small glass. Its step scatters from glass to glass by 0.6 to 1.2 V, depending on the layer, so only the mean of many is a prediction. A state's shares are as our DFT code divides it among the atoms, and another division would give other shares.", "caution": "Some of these results are doubtful; see the notes after them.", "zero_of_the_shifts": "The blank only adds HfO₂ to HfO₂, which should shift nothing, yet its vacuum step lies 0.26 ± 0.05 V from that of the stack with no layer, for an unknown cause. So the zero of these shifts is unsure by about that much, and those from the blank were mostly more negative than the measured ones.", "threshold_shift_of_all_cells_V": {"mean": -0.465, "standard_error": 0.071, "cells": 128, "mean_from_the_stack_with_no_layer": -0.201}, "r2SCAN": {"vacuum_step_hafnia_less_silica_eV": -1.341, "slab_gap_eV": 3.848, "highest_filled_state_shares": {"Si": 0.01, "O": 0.88, "Hf": 0.0, "Pm": 0.03, "Lu": 0.08}, "lowest_empty_state_shares": {"Si": 0.0, "O": 0.41, "Hf": 0.58, "Pm": 0.02, "Lu": 0.0}, "threshold_shift_V": -0.185, "largest_force_left_eV_per_angstrom": 0.101, "dopants": {"Lu": {"effective_coordination_number": 4.43, "oxygen_bond_angstrom": 2.142, "share_of_its_oxygens_on_Si": 0.67, "share_of_its_oxygens_on_Hf": 0.11}, "Pm": {"effective_coordination_number": 5.35, "oxygen_bond_angstrom": 2.364, "share_of_its_oxygens_on_Si": 0.55, "share_of_its_oxygens_on_Hf": 0.61}}, "Si_O_Si_bridges": 39, "oxygens_on_one_Si": 18, "O_O_bonds": 0}, "structure_from_the_learned_potentials": {"cell_angstrom": [10.5, 10.5, 30.0], "elements": "Si Si O O Si O Si O Si Si O O O O O O Si O O Si O O Si O O O O O Si O O O O Si O O Si Si O O Si O Si Si O O Si Si O O O O O O Si O O O O O O O Si O O Si O Si Si O O Si O O O Hf Hf O Hf Hf O Hf Hf O O O O O O Hf O O O O O O O O O Hf Hf O O O Hf Hf O O O Hf O O O O Hf O Hf O O Hf Hf O Hf Hf Hf Hf O O O O O Hf O Hf O O O O O Hf O O O Hf Pm Pm O O O Lu O Pm O O O Pm O Lu O Pm Pm O O O", "tags": "10101111000111100010000110110000000110011110001110101001110001100001000111221222111212212211122122212112111212222121112212112121112222112121112211111111111111111111", "positions_angstrom": [[9.505, 1.466, 12.396], [3.743, 7.962, 6.52], [9.428, 8.083, 13.998], [6.683, 7.696, 8.415], [6.794, 3.755, 16.173], [1.271, 7.731, 9.918], [6.479, 1.114, 12.439], [2.711, 5.633, 9.649], [7.82, 4.75, 7.573], [2.595, 2.684, 7.849], [5.491, 1.182, 6.686], [0.638, 3.236, 16.452], [7.506, 8.563, 12.375], [6.494, 0.512, 13.94], [5.91, 0.081, 11.241], [7.615, 5.301, 9.091], [2.109, 6.927, 8.829], [10.08, 1.79, 8.685], [6.274, 6.73, 10.859], [6.416, 6.373, 9.299], [4.412, 10.348, 8.648], [3.906, 3.559, 8.168], [4.159, 0.345, 7.112], [7.945, 1.7, 11.934], [9.744, 8.546, 11.166], [9.396, 4.462, 7.409], [2.862, 3.239, 12.418], [3.987, 1.553, 10.611], [6.806, 7.455, 6.803], [1.114, 6.364, 7.697], [6.284, 1.548, 9.182], [2.072, 2.208, 9.285], [2.573, 7.153, 5.667], [4.028, 4.717, 9.289], [5.128, 5.672, 8.636], [0.127, 1.69, 11.222], [10.489, 8.739, 9.754], [6.64, 1.864, 7.617], [7.368, 5.939, 6.547], [7.87, 3.565, 15.025], [2.152, 0.047, 16.115], [5.475, 2.42, 12.501], [9.073, 8.878, 12.628], [9.496, 8.738, 6.875], [3.752, 9.564, 6.22], [1.523, 3.654, 7.176], [1.011, 4.654, 15.814], [0.704, 1.35, 9.751], [4.543, 4.138, 10.693], [0.493, 5.216, 5.48], [5.195, 3.623, 15.819], [6.892, 3.44, 7.34], [0.71, 0.081, 15.395], [9.544, 8.254, 8.436], [1.056, 6.641, 6.105], [9.816, 2.468, 13.616], [9.492, 10.423, 12.927], [0.709, 10.206, 9.614], [3.296, 7.754, 8.084], [2.926, 1.389, 6.958], [8.011, 1.134, 7.22], [3.398, 10.096, 15.127], [6.604, 7.199, 12.384], [10.473, 7.84, 5.922], [5.292, 7.533, 6.187], [9.605, 1.288, 7.191], [10.063, 10.273, 6.81], [5.136, 0.668, 9.914], [0.107, 3.94, 6.472], [7.954, 8.522, 6.333], [10.096, 2.412, 6.083], [4.157, 2.821, 11.626], [3.338, 4.404, 18.242], [3.249, 9.127, 20.668], [1.902, 3.962, 22.703], [8.622, 0.461, 24.085], [6.941, 5.849, 18.904], [4.62, 7.467, 22.51], [3.375, 0.463, 24.095], [6.036, 2.213, 22.985], [5.622, 7.363, 18.808], [3.779, 4.96, 16.344], [1.746, 2.234, 18.449], [9.873, 3.966, 22.499], [0.505, 2.291, 20.876], [9.872, 0.464, 22.503], [4.671, 2.217, 24.461], [3.046, 7.391, 18.846], [4.621, 0.467, 22.507], [0.789, 5.713, 22.985], [0.073, 1.247, 18.103], [1.966, 9.251, 17.122], [8.418, 2.686, 19.958], [9.87, 7.465, 22.5], [1.901, 7.465, 22.705], [7.838, 0.384, 18.618], [9.919, 2.216, 24.459], [7.479, 9.214, 24.509], [7.479, 5.709, 24.514], [6.744, 2.043, 19.075], [6.036, 9.213, 22.987], [3.254, 2.463, 20.048], [5.244, 0.542, 18.714], [2.229, 2.214, 24.52], [9.704, 7.406, 20.381], [1.856, 8.96, 19.166], [2.267, 0.424, 19.334], [2.23, 9.214, 24.52], [0.513, 9.05, 20.777], [3.374, 7.464, 24.097], [7.151, 0.463, 22.693], [4.621, 3.971, 22.509], [1.901, 0.464, 22.707], [5.747, 9.237, 20.683], [0.788, 2.213, 22.988], [5.68, 2.143, 20.853], [6.792, 9.148, 18.755], [5.85, 5.782, 20.821], [9.92, 9.21, 24.459], [8.625, 7.46, 24.086], [9.904, 3.934, 20.432], [7.478, 2.211, 24.508], [4.104, 0.517, 20.394], [4.418, 7.442, 20.423], [0.788, 9.213, 22.988], [1.831, 5.736, 19.062], [7.151, 3.964, 22.695], [3.25, 5.624, 20.586], [7.069, 2.384, 17.053], [2.416, 4.494, 14.949], [7.148, 7.461, 22.701], [3.374, 3.963, 24.096], [9.92, 5.711, 24.456], [8.624, 3.961, 24.084], [8.626, 5.646, 19.96], [0.711, 4.019, 18.917], [4.671, 5.714, 24.471], [0.441, 7.39, 18.771], [2.228, 5.714, 24.516], [4.458, 4.024, 20.353], [8.341, 8.766, 20.088], [6.265, 9.328, 16.64], [4.673, 9.216, 24.466], [6.034, 5.711, 22.992], [1.907, 5.315, 12.441], [7.0, 7.373, 15.684], [7.372, 6.088, 13.297], [5.965, 3.988, 18.962], [7.004, 5.2, 16.909], [3.809, 8.098, 14.515], [5.256, 7.608, 13.177], [9.624, 0.479, 20.128], [1.619, 5.783, 16.881], [2.751, 1.4, 16.826], [10.42, 5.014, 12.071], [0.468, 7.821, 15.642], [1.994, 7.333, 14.094], [8.97, 4.624, 13.461], [0.57, 5.735, 20.852], [9.546, 1.679, 15.902], [5.321, 0.8, 15.906], [10.322, 5.394, 15.01], [4.598, 6.681, 15.895], [7.879, 7.5, 17.813]]}, "structure_after_r2SCAN": {"cell_angstrom": [10.5, 10.5, 30.0], "elements": "Si Si O O Si O Si O Si Si O O O O O O Si O O Si O O Si O O O O O Si O O O O Si O O Si Si O O Si O Si Si O O Si Si O O O O O O Si O O O O O O O Si O O Si O Si Si O O Si O O O Hf Hf O Hf Hf O Hf Hf O O O O O O Hf O O O O O O O O O Hf Hf O O O Hf Hf O O O Hf O O O O Hf O Hf O O Hf Hf O Hf Hf Hf Hf O O O O O Hf O Hf O O O O O Hf O O O Hf Pm Pm O O O Lu O Pm O O O Pm O Lu O Pm Pm O O O", "tags": "10101111000111100010000110110000000110011110001110101001110001100001000111221222111212212211122122212112111212222121112212112121112222112121112211111111111111111111", "positions_angstrom": [[9.514, 1.418, 12.269], [3.743, 7.962, 6.52], [9.31, 8.048, 13.945], [6.683, 7.696, 8.415], [6.77, 3.464, 15.632], [1.28, 7.724, 9.921], [6.544, 1.133, 12.339], [2.716, 5.633, 9.663], [7.82, 4.75, 7.573], [2.595, 2.684, 7.849], [5.491, 1.182, 6.686], [0.442, 2.978, 16.053], [7.513, 8.56, 12.171], [6.64, 0.519, 13.818], [5.944, 0.062, 11.198], [7.615, 5.301, 9.091], [2.109, 6.927, 8.829], [10.08, 1.79, 8.685], [6.123, 6.755, 10.824], [6.416, 6.373, 9.299], [4.412, 10.348, 8.648], [3.906, 3.559, 8.168], [4.159, 0.345, 7.112], [7.988, 1.717, 11.749], [9.82, 8.665, 11.162], [9.396, 4.462, 7.409], [2.861, 3.222, 12.261], [3.991, 1.522, 10.568], [6.806, 7.455, 6.803], [1.114, 6.364, 7.697], [6.284, 1.548, 9.182], [2.072, 2.208, 9.285], [2.573, 7.153, 5.667], [4.028, 4.717, 9.289], [5.128, 5.672, 8.636], [0.179, 1.5, 11.159], [10.522, 8.748, 9.723], [6.64, 1.864, 7.617], [7.368, 5.939, 6.547], [7.699, 3.348, 14.375], [2.162, -0.129, 15.586], [5.512, 2.409, 12.417], [9.037, 8.887, 12.588], [9.496, 8.738, 6.875], [3.752, 9.564, 6.22], [1.523, 3.654, 7.176], [0.86, 4.385, 15.425], [0.745, 1.292, 9.68], [4.61, 4.124, 10.653], [0.493, 5.216, 5.48], [5.146, 3.219, 15.448], [6.892, 3.44, 7.34], [0.658, -0.191, 15.036], [9.544, 8.254, 8.436], [1.056, 6.641, 6.105], [9.912, 2.438, 13.43], [9.368, 10.442, 12.959], [0.792, 10.167, 9.45], [3.296, 7.754, 8.084], [2.926, 1.389, 6.958], [8.011, 1.134, 7.22], [3.418, 10.077, 14.562], [6.588, 7.233, 12.293], [10.473, 7.84, 5.922], [5.292, 7.533, 6.187], [9.605, 1.288, 7.191], [10.063, 10.273, 6.81], [5.15, 0.646, 9.898], [0.107, 3.94, 6.472], [7.954, 8.522, 6.333], [10.096, 2.412, 6.083], [4.186, 2.797, 11.554], [3.288, 4.054, 17.804], [3.228, 8.833, 20.111], [1.886, 3.689, 22.105], [8.605, 0.188, 23.487], [6.921, 5.549, 18.361], [4.604, 7.194, 21.911], [3.358, 0.19, 23.496], [6.019, 1.94, 22.386], [5.614, 7.06, 18.268], [3.679, 4.528, 15.882], [1.672, 1.941, 18.04], [9.856, 3.692, 21.9], [0.491, 1.982, 20.255], [9.855, 0.191, 21.904], [4.654, 1.944, 23.863], [3.01, 7.105, 18.293], [4.604, 0.194, 21.908], [0.772, 5.44, 22.386], [0.076, 0.83, 17.654], [2.204, 8.933, 16.48], [8.408, 2.351, 19.452], [9.853, 7.192, 21.901], [1.885, 7.192, 22.106], [7.822, 0.088, 18.028], [9.903, 1.943, 23.86], [7.463, 8.941, 23.91], [7.462, 5.436, 23.915], [6.763, 1.774, 18.501], [6.019, 8.94, 22.388], [3.212, 2.155, 19.617], [5.238, 0.355, 18.094], [2.212, 1.941, 23.922], [9.661, 7.177, 19.75], [1.866, 8.719, 18.596], [2.382, 0.124, 18.719], [2.213, 8.941, 23.921], [0.483, 8.825, 20.16], [3.357, 7.19, 23.498], [7.134, 0.19, 22.095], [4.604, 3.698, 21.911], [1.884, 0.19, 22.108], [5.71, 9.005, 20.068], [0.772, 1.94, 22.39], [5.679, 1.862, 20.269], [6.765, 8.86, 18.191], [5.836, 5.478, 20.244], [9.904, 8.937, 23.861], [8.608, 7.187, 23.487], [9.849, 3.654, 19.865], [7.461, 1.938, 23.909], [4.13, 0.231, 19.813], [4.382, 7.145, 19.842], [0.771, 8.94, 22.389], [1.8, 5.464, 18.569], [7.135, 3.69, 22.096], [3.24, 5.351, 20.062], [7.191, 2.127, 16.512], [2.225, 4.204, 14.519], [7.131, 7.188, 22.103], [3.357, 3.69, 23.497], [9.903, 5.438, 23.858], [8.607, 3.688, 23.485], [8.615, 5.367, 19.398], [0.677, 3.758, 18.414], [4.654, 5.441, 23.872], [0.401, 7.195, 18.126], [2.211, 5.441, 23.917], [4.426, 3.722, 19.765], [8.317, 8.565, 19.6], [5.983, 8.946, 16.151], [4.656, 8.943, 23.867], [6.017, 5.438, 22.394], [1.961, 5.273, 12.289], [6.937, 7.016, 15.279], [7.409, 6.072, 13.085], [5.944, 3.692, 18.377], [7.061, 4.896, 16.383], [3.812, 7.94, 14.636], [5.36, 7.609, 13.276], [9.53, 0.192, 19.581], [1.577, 5.475, 16.464], [2.692, 1.221, 16.356], [10.48, 4.992, 11.785], [0.461, 7.545, 15.379], [2.069, 7.119, 13.914], [8.972, 4.522, 13.079], [0.533, 5.511, 20.27], [9.498, 1.359, 15.459], [5.242, 0.578, 15.567], [10.192, 5.266, 14.732], [4.624, 6.17, 15.588], [7.908, 7.25, 17.357]]}, "notes_on_the_results": {"known_limit": "Where our DFT code holds a lanthanide's 4f shell in the core, it uses pslibrary's PAW files with an added f projector. That projector was set by agreement with VASP, so a repeat in VASP isn't wholly independent. "}, "run_times": ["melt and quench of 2 cells with the learned potential PET-MAD, 64 runs (164 atoms): 3,929 to 6,379 s each on 4 vCPUs (AMD EPYC).", "r²SCAN relaxation in our DFT code, 128 runs (164 atoms): 197 to 1,053 s each on 16 vCPUs (AMD EPYC, Intel Xeon).", "HSE06 single point in our DFT code, 4 runs (164 atoms): 778 to 956 s each on 16 vCPUs (AMD EPYC, Intel Xeon)."]}